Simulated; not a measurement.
{"formula": "V2O3", "space_group": "C2/c", "property": "magnetic ordering temperature, exchange couplings and magnons", "method": {"name": "r²SCAN linear response, with a classical Monte Carlo", "program": "The DFT code and UppASD 6.0.2"}, "notes": ["These values belong to the calculated collinear order, which may well not be the real one, and another order would have others.", "The spins are turned slightly, with all the electrons free to relax, and the energy is mapped on E = −Σ J e·e over pairs of unit vectors, so a positive J favours parallel spins.", "The response leaves out the U with which the crystal was relaxed.", "The Curie–Weiss temperature is much rougher than an ordering temperature, and can have the wrong sign where couplings compete.", "A coupling's neighbours are the number of such pairs that an atom of its first site has, on average.", "With the same couplings, quantum spins S would have mean-field and Curie–Weiss temperatures (S + 1)/S times as large as these classical ones.", "The remaining notes are on the crystal's structure and ground state.", "In our tests on oxides, the gap in r²SCAN with a U missed measured ones by 0.5 eV on average, and was about as often too wide as too narrow.", "r²SCAN+U can choose the wrong magnetic order, or give one to a crystal that really has none.", "With a U, an order of the d orbitals can distort a crystal far more than it really does."], "caution": "Some of these results are doubtful; see the notes after them.", "structure": {"cell": {"a": 8.631, "b": 5.074, "c": 5.545, "beta": 123.34}, "sites": [["V", "8f", 0.0955, 0.2469, 0.0482], ["O", "4e", 0, 0.0696, 0.25], ["O", "8f", 0.1527, 0.4, 0.7579]], "relaxed_in": "r²SCAN+U (U = 1 eV on V)", "starting_structure": "a measured one from the Crystallography Open Database"}, "values": {"neel_temperature_K": 262, "mean_field_temperature_K": 428, "curie_weiss_temperature_K": -92, "model_keeps_the_order": true, "magnon_bandwidth_meV": 164, "fastest_magnon_speed_km_per_s": 27, "slowest_magnon_speed_km_per_s": 17, "mean_spins_with_what_they_induce_μB": {"V": 1.81}, "chief_couplings": [{"pair": "V–V", "distance_Å": 2.77, "neighbours": 1, "spins": "parallel", "J_meV": 10.1}, {"pair": "V–V", "distance_Å": 2.88, "neighbours": 1, "spins": "opposed", "J_meV": -38.7}, {"pair": "V–V", "distance_Å": 2.94, "neighbours": 1, "spins": "opposed", "J_meV": -34.5}, {"pair": "V–V", "distance_Å": 2.99, "neighbours": 1, "spins": "parallel", "J_meV": 1.0}, {"pair": "V–V", "distance_Å": 3.43, "neighbours": 1, "spins": "parallel", "J_meV": 16.4}, {"pair": "V–V", "distance_Å": 3.46, "neighbours": 2, "spins": "opposed", "J_meV": 3.5}, {"pair": "V–V", "distance_Å": 3.63, "neighbours": 2, "spins": "parallel", "J_meV": 7.7}, {"pair": "V–V", "distance_Å": 3.74, "neighbours": 2, "spins": "opposed", "J_meV": -4.6}, {"pair": "V–V", "distance_Å": 3.78, "neighbours": 2, "spins": "opposed", "J_meV": 5.6}]}, "measured": ["The measured magnetic order is antiferromagnetic, in alternating ferromagnetic layers normal to the 5.0 Å axis, at 77 K, by neutron diffraction, on a powder and single crystals (Moon, Journal of Applied Physics, 1970).", "The measured Néel temperature is about 154 K, on cooling, against 170 K on warming, by neutron diffraction, on a powder and single crystals (Moon, Journal of Applied Physics, 1970).", "A real order can be non-collinear, or repeat over a longer distance than any of the few arrangements that are calculated.", "Measured on V2O3 (R-3c): Curie-Weiss temperature -600 K (powder, metallic state, below 400 K).", "Measured on V2O3 (phase not stated): Curie-Weiss temperature -600 K (metallic phase above 168 K, magnetic susceptibility).", "Measured on V2O3 (R-3c): Curie-Weiss temperature -600 K (fit above the metal-insulator transition).", "Measured: Néel temperature 170 K (monoclinic, approximate; first-order, coincides with monoclinic-corundum structural transition).", "Measured: Néel temperature 150 K (monoclinic, approximate, first-order, coincides with insulator-metal and structural transition).", "Measured: Néel temperature 168 K (monoclinic)."], "ground_state": {"method": "r²SCAN+U", "program": "dft", "energy_above_hull_meV_per_atom": 0, "magnetic_order": "antiferromagnetic", "kind_of_order_is_decided_in_this_method": false}, "notes_on_the_results": {"notes": ["In this calculation it is an insulator, with a gap of 0.12 eV. That is judged on a k-mesh, between whose points so narrow a gap may close.", "All of one atom's couplings add up to: V +111 meV. In such a sum each counts as positive where it favours this order. The model fades them out between 7 and 14 Å, and each sum is of the faded ones, though the chief couplings are given whole. In the model, parallel spins lie 67 meV per spin above this order, with the structure held.", "In the model this order is stable against every small turn, so no spiral, canting or other order lies lower.", "The magnons are from linear spin-wave theory without anisotropy. The highest magnons lie above this calculation's gap of about 0.12 eV, though the theory assumes that they lie far below the electrons' own excitations. So their bandwidth may be far too high.", "The response is on a k-mesh of 450 points, with a smearing of 0.1 eV. The DFT code warned that this smearing is too wide for a gap on that mesh, so the couplings may be far from those at 0 K.", "The remaining notes are on the crystal's structure and ground state.", "The crystal's relaxation began in space group R-3c with 10 atoms in the primitive cell, and didn't keep that symmetry.", "The magnetic order is undecided, since the states that were compared may fill their orbitals differently.", "Against the structure on which the magnetic orders were first compared, the lowest one's relaxation strains the crystal by up to 2.5% and shifts atoms by up to 0.07 Å."]}, "run_times": {"this_property": ["r²SCAN single point (20 atoms, 72 k-points, spin-polarised, light settings): 14 s on 16 vCPUs (AMD EPYC).", "r²SCAN single point with exchange couplings (20 atoms, 450 k-points, spin-polarised): 14 min on 16 vCPUs (Intel Xeon).", "UppASD, classical Heisenberg Monte Carlo temperature scan with the model's ground state and spin waves (8 spins and 1,852 couplings per cell, supercells of some thousands of spins): 4.7 min on 2 vCPUs (AMD EPYC).", "Together these used 4.0 vCPU-hours."]}}